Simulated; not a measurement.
{"formula": "Sc2TiNbN4", "space_group": "P2/m", "property": "plasma frequency and Fermi velocity", "method": {"name": "r²SCAN", "program": "The DFT code and BoltzTraP2 26.3.1", "known_error": "In our tests on 28 metals, its plasma frequencies missed the measured ones by 13% in the median and were mostly too high, most of all in the magnets Fe and FeSn, at 1.7 and 2.6 times the measured."}, "notes": ["BoltzTraP2 interpolated the bands from 5083 irreducible k-points. The sums over the Fermi surface are at 300 K, without spin–orbit coupling. The plasma frequency is Drude's, unscreened. All electrons are taken to have one mean free path λ, which isn't calculated. Correlations that make electrons heavier are left out."], "structure": {"cell": {"a": 5.366, "b": 3.094, "c": 5.415, "beta": 109.19}, "sites": [["Sc", "1a", 0, 0, 0], ["Sc", "1e", 0.5, 0.5, 0], ["Ti", "1f", 0, 0.5, 0.5], ["Nb", "1g", 0.5, 0, 0.5], ["N", "2m", 0.243, 0, 0.7396], ["N", "2n", 0.2479, 0.5, 0.2559]], "relaxed_in": "r²SCAN", "starting_structure": "a calculated one from the Alexandria database"}, "values": {"plasma_frequency_eV": 5.55, "rms_fermi_velocity_1e5_m_per_s": 5.94, "resistivity_times_mean_free_path_1e-16_ohm_m2": 10.1, "lowest_plasma_frequency_eV": 4.8, "highest_plasma_frequency_eV": 5.9, "resistivity_times_mean_free_path_along_best_axis_1e-16_ohm_m2": 9.09, "resistivity_times_mean_free_path_along_worst_axis_1e-16_ohm_m2": 12.8}, "ground_state": {"method": "r²SCAN", "program": "dft", "energy_above_hull_meV_per_atom": 72, "magnetic_order": "none"}, "notes_on_the_results": {"notes": ["The plasma frequency is 5.90 eV along b, 5.88 at 7° from a and 4.80 at 7° from the normal to the ab plane, with a root mean square of 5.55. On their own k-mesh, these sums have 0.35 states per eV and atom at the Fermi level.", "The resistivity times λ is 9.09 × 10⁻¹⁶ Ω m² along b, 9.12 at 6° from a and 12.8 at 6° from the normal to the ab plane, with a harmonic mean of 10.1."]}, "run_times": {"this_property": ["r²SCAN single point with band energies, 9 runs (8 atoms, 540 k-points): from 7 s (bands at 666 k-points) to 17 s (bands at 1,694 k-points) on 16 vCPUs, summing to 1.8 min.", "BoltzTraP2, band interpolation and Boltzmann transport, 3 runs (8 atoms, 4 bands): from 6 s (241 irreducible k-points) to 18 s (1,744 irreducible k-points) on 4 vCPUs (AMD EPYC), summing to 33 s.", "BoltzTraP2, band interpolation and Boltzmann transport (8 atoms, 4 bands, 5,083 irreducible k-points): 75 s on 32 vCPUs (AMD EPYC).", "Together these used 71 vCPU-minutes."]}}